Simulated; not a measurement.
{"formula": "RbAlP2S7", "space_group": "C2", "property": "electric field gradients and quadrupole couplings", "method": {"name": "r²SCAN+rVV10", "program": "dft", "known_error": "In our tests on 74 crystals, 83 quadrupole couplings of various elements lay typically 10% from the measured ones, and within 25% four times in five, though small ones can be far off."}, "notes": ["The gradients are for atoms at rest. Vzz is the tensor's principal value of largest size. A coupling is the size of eQVzz/h, for the isotope's tabulated quadrupole moment Q (Stone, IAEA, INDC(NDS)-0833, 2021). A site's number counts its element's sites in the structure's order.", "The remaining notes are on the crystal's structure and ground state.", "The gap in r²SCAN+rVV10 is typically 20 to 30% too narrow, by our tests."], "values": {"sites": {"Rb": {"Vzz_1e21_V_per_m2": 3.75, "asymmetry": 0.46, "isotope": "87Rb", "quadrupole_coupling_size_MHz": 12.1, "highest_NQR_line_MHz": 6.25}, "Al": {"Vzz_1e21_V_per_m2": -0.72, "asymmetry": 0.28, "Vzz_axis": "at 21° to its shortest bond (to S)", "isotope": "27Al", "quadrupole_coupling_size_MHz": 2.57, "highest_NQR_line_MHz": 0.758}, "P": {"Vzz_1e21_V_per_m2": 3.22, "asymmetry": 0.18}, "S1": {"Vzz_1e21_V_per_m2": -20.0, "asymmetry": 0.63, "isotope": "33S", "quadrupole_coupling_size_MHz": 33.6, "highest_NQR_line_MHz": 17.9}, "S2": {"Vzz_1e21_V_per_m2": 18.8, "asymmetry": 0.39, "isotope": "33S", "quadrupole_coupling_size_MHz": 31.5, "highest_NQR_line_MHz": 16.1}, "S3": {"Vzz_1e21_V_per_m2": 18.1, "asymmetry": 0.39, "isotope": "33S", "quadrupole_coupling_size_MHz": 30.4, "highest_NQR_line_MHz": 15.6}, "S4": {"Vzz_1e21_V_per_m2": 18.7, "asymmetry": 0.4, "isotope": "33S", "quadrupole_coupling_size_MHz": 31.3, "highest_NQR_line_MHz": 16.1}}}, "structure": {"cell": {"a": 8.555, "b": 9.579, "c": 6.436, "beta": 97.3}, "sites": [["Rb", "2a", 0, 0, 0], ["Al", "2b", 0, 0.596, 0.5], ["P", "4c", 0.2017, 0.2483, 0.5767], ["S", "2b", 0, 0.1165, 0.5], ["S", "4c", 0.1422, 0.4218, 0.7262], ["S", "4c", 0.1608, 0.623, 0.2224], ["S", "4c", 0.1833, 0.7683, 0.6764]], "relaxed_in": "r²SCAN+rVV10", "starting_structure": "a calculated one from the Open Quantum Materials Database"}, "ground_state": {"method": "r²SCAN+rVV10", "program": "dft", "energy_above_hull_meV_per_atom": 0, "magnetic_order": "none"}, "notes_on_the_results": {"notes": ["By Löwdin's projections, Al's p orbital along the axis of Vzz holds 0.57 electrons, and the two across it 0.56 each on average. These counts move charge from anions to cations, so they compare only between sites with like neighbours, and to about 0.03 electron. In our tests an imbalance of under 0.2 electron followed the gradient poorly."]}, "run_times": {"this_property": ["r²SCAN+rVV10 single point with electric field gradients (11 atoms, 150 k-points): 14 s on 16 vCPUs (Intel Xeon).", "r²SCAN+rVV10 single point (11 atoms, 150 k-points): 15 s on 16 vCPUs (Intel Xeon).", "Together these used 7.7 vCPU-minutes."]}}